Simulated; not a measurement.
{"formula": "WMo3Cr4", "space_group": "Pmmm", "property": "plasma frequency and Fermi velocity", "method": {"name": "r²SCAN", "program": "The DFT code and BoltzTraP2 26.3.1", "known_error": "In our tests on 28 metals, its plasma frequencies missed the measured ones by 13% in the median and were mostly too high, most of all in the magnets Fe and FeSn, at 1.7 and 2.6 times the measured."}, "notes": ["BoltzTraP2 interpolated the bands from 810 irreducible k-points. The sums over the Fermi surface are at 300 K, without spin–orbit coupling. The plasma frequency is Drude's, unscreened. All electrons are taken to have one mean free path λ, which isn't calculated. Correlations that make electrons heavier are left out.", "These are the figures of the magnetic order that is given, and can change much with that order.", "The remaining notes are on the crystal's structure and ground state.", "r²SCAN puts the magnetic metals Cr, Fe and Co too low in energy beside many of their compounds, so one that has been made can seem unstable, most of all where that element is among its competing phases."], "caution": "The crystal's structure or ground state is in some doubt; see the notes after the results.", "values": {"plasma_frequency_eV": 6.17, "rms_fermi_velocity_1e5_m_per_s": 6.61, "resistivity_times_mean_free_path_1e-16_ohm_m2": 9.04, "lowest_plasma_frequency_eV": 6.07, "highest_plasma_frequency_eV": 6.27, "resistivity_times_mean_free_path_along_best_axis_1e-16_ohm_m2": 8.74, "resistivity_times_mean_free_path_along_worst_axis_1e-16_ohm_m2": 9.5, "spin_polarisation_of_current_percent": -23}, "structure": {"cell": {"a": 3.01, "b": 4.258, "c": 8.515}, "sites": [["W", "1a", 0, 0, 0], ["Mo", "1c", 0, 0, 0.5], ["Mo", "2r", 0, 0.5, 0.2498], ["Cr", "1f", 0.5, 0.5, 0], ["Cr", "1h", 0.5, 0.5, 0.5], ["Cr", "2s", 0.5, 0, 0.2503]], "relaxed_in": "r²SCAN", "starting_structure": "a calculated one from the Alexandria database"}, "ground_state": {"method": "r²SCAN", "program": "dft", "energy_above_hull_meV_per_atom": 173, "magnetic_order": "ferrimagnetic"}, "notes_on_the_results": {"notes": ["The plasma frequency is 6.27 eV along a, 6.17 along b and 6.07 along c, with a root mean square of 6.17.", "The resistivity times λ is 8.74 × 10⁻¹⁶ Ω m² along a, 8.91 along b and 9.50 along c, with a harmonic mean of 9.04.", "The mean plasma frequency is 3.83 eV for the majority spin and 4.83 eV for the minority spin, which add in squares. In these sums the two spins have 0.21 and 0.24 states per eV and atom, with root-mean-square velocities of 6.02 and 7.09 × 10⁵ m/s. With one relaxation time, the current's spin polarisation is 23%, in favour of the minority spin.", "The remaining notes are on the crystal's structure and ground state.", "DFT often gives a metal weak moments that the real one lacks, so this one's may not be real."]}, "run_times": {"this_property": ["r²SCAN single point with band energies, 6 runs (8 atoms, 800 k-points, spin-polarised): from 14 s (bands at 130 k-points) to 22 s (bands at 320 k-points) on 16 vCPUs (AMD EPYC), summing to 1.8 min.", "BoltzTraP2, band interpolation and Boltzmann transport, 3 runs (8 atoms): from 17 s (23 bands, 130 irreducible k-points) to 18 s (24 bands, 322 irreducible k-points) on 4 vCPUs (AMD EPYC), summing to 52 s.", "Together these used 32 vCPU-minutes."]}}